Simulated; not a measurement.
{"formula": "TiTa5Nb4", "space_group": "P4/mmm", "property": "magnetic moments under pressure", "method": {"name": "r²SCAN, from cells of slightly less and more volume with the shape and atoms relaxed, at 0 K", "program": "dft", "known_error": "In our tests of r²SCAN on three strongly magnetic metals, the net moment's fall with pressure was within 12% of the measured one in two of them, but three times too small in YFe₂, and in 29 crystals whose d ln m/d ln V was 1 or more, another meta-GGA found no magnetic order in half, and typically differed by a factor of two in the rest."}, "notes": ["The values leave out spin–orbit coupling."], "caution": "The crystal's structure or ground state is in some doubt; see the notes after the results.", "values": {"log_moment_slope_with_log_volume": 4.54, "hydrostatic_bulk_modulus_GPa": 175}, "structure": {"cell": {"a": 3.31, "c": 16.421}, "sites": [["Ti", "1a", 0, 0, 0], ["Ta", "1d", 0.5, 0.5, 0.5], ["Ta", "2h", 0.5, 0.5, 0.1008], ["Ta", "2h", 0.5, 0.5, 0.2984], ["Nb", "2g", 0, 0, 0.1986], ["Nb", "2g", 0, 0, 0.3998]], "relaxed_in": "r²SCAN", "starting_structure": "a calculated one from the Alexandria database"}, "ground_state": {"method": "r²SCAN", "program": "dft", "energy_above_hull_meV_per_atom": 30, "magnetic_order": "antiferromagnetic"}, "notes_on_the_results": {"notes": ["With 2% less and more volume (steps of 0.02 in ln V), and the shape and atoms relaxed, in the same magnetic order, the pressure changes by +3.65 and −3.37 GPa, which is a bulk modulus of 175 GPa. Each 1% of volume changes a by 0.32% and c by 0.36%.", "The integral of the spin density's size, which is 0.18 μB per atom, changes by −9.38% when squeezed and by +8.79% when stretched, so d ln m/d ln V is 4.54.", "The remaining notes are on the crystal's structure and ground state.", "Another structure of this formula, one from Alexandria in space group C2/m, lies 5 meV per atom below the crystal.", "Only some starts reach its moments, and DFT often gives such a metal moments that the real one lacks, so this one's may not be real."]}, "run_times": {"this_property": ["r²SCAN relaxation in a fixed cell, 5 runs (20 atoms, 256 k-points, spin-polarised): from 64 s (2 steps) to 2.6 min (3 steps) on 16 vCPUs (Intel Xeon), summing to 10 min."]}}